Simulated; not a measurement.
{"formula": "Sr4As3", "space_group": "I-43d", "property": "electric field gradients and quadrupole couplings", "method": {"name": "r²SCAN+rVV10", "program": "dft", "known_error": "In our tests on 74 crystals, 83 quadrupole couplings of various elements lay typically 10% from the measured ones, and within 25% four times in five, though small ones can be far off."}, "notes": ["The gradients are for atoms at rest. Vzz is the tensor's principal value of largest size. A coupling is the size of eQVzz/h, for the isotope's tabulated quadrupole moment Q (Stone, IAEA, INDC(NDS)-0833, 2021)."], "caution": "Some of these results are doubtful; see the notes after them.", "structure": {"cell": {"a": 9.413}, "sites": [["Sr", "16c", 0.0703, 0.0703, 0.0703], ["As", "12a", 0.375, 0, 0.25]], "relaxed_in": "r²SCAN+rVV10", "starting_structure": "a calculated one from the Alexandria database"}, "values": {"sites": {"Sr": {"Vzz_1e21_V_per_m2": -2.51, "asymmetry": 0.0, "isotope": "87Sr", "quadrupole_coupling_size_MHz": 18.5, "highest_NQR_line_MHz": 3.08}, "As": {"Vzz_1e21_V_per_m2": 3.77, "asymmetry": 0.0, "Vzz_axis": "along ⟨100⟩", "isotope": "75As", "quadrupole_coupling_size_MHz": 28.4, "highest_NQR_line_MHz": 14.2}}}, "ground_state": {"method": "r²SCAN+rVV10", "program": "dft", "energy_above_hull_meV_per_atom": 44, "magnetic_order": "none"}, "notes_on_the_results": {"notes": ["Among the atoms of As, Vzz lies along 3 different directions.", "By Löwdin's projections, As's p orbital along the axis of Vzz holds 1.30 electrons, and the two across it 1.33 each on average. These counts move charge from anions to cations, so they compare only between sites with like neighbours, and to about 0.03 electron. In our tests an imbalance of under 0.2 electron followed the gradient poorly.", "At Sr, a coarser mesh of k-points may change the gradient by up to a quarter, or by 0.04 × 10²¹ V/m² where it is small.", "The remaining notes are on the crystal's structure and ground state.", "The crystal lies 44 meV per atom above another structure of this formula, a measured one (COD 8103902) in space group Pbam."]}, "run_times": {"this_property": ["r²SCAN+rVV10 single point with electric field gradients (14 atoms, 8×8×8 k-mesh): 17 s on 16 vCPUs (Intel Xeon).", "r²SCAN+rVV10 single point with electric field gradients (14 atoms, 6×6×6 k-mesh): 42 s on 4 vCPUs (Intel Xeon).", "r²SCAN+rVV10 single point (14 atoms, 6×6×6 k-mesh): 60 s on 4 vCPUs (Intel Xeon).", "Together these used 11 vCPU-minutes."]}}